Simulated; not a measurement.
{"formula": "LuIr2", "space_group": "Fd-3m", "property": "relaxed structure and ground state", "method": {"name": "revPBE+D3", "program": "dft", "in_general": "The crystal is relaxed with density functional theory in a plane-wave PAW code, using revPBE+D3, with spin. That is revPBE, a GGA functional, with the D3(BJ) correction for dispersion forces. DFT starts from a learned potential's guess (PET-MAD or PET-OMat) where that lies near the starting structure, and from the starting structure too where the guess goes far. A few collinear magnetic orders are tried wherever a moment survives, and the relaxation keeps the starting symmetry unless such an order lowers it. All this is at 0 K, for perfectly ordered crystals, without zero-point energy, spin–orbit coupling or a Hubbard U."}, "values": {"volume_Å3_per_atom": 17.03, "density_g_per_cm3": 18.18, "formation_energy_eV_per_atom": -0.75, "band_gap_eV": 0.0, "magnetic_order": "none"}, "structure": {"origin_choice": 2, "cell": {"a": 7.422}, "sites": [["Lu", "8a", 0.125, 0.125, 0.125], ["Ir", "16d", 0.5, 0.5, 0.5]], "relaxed_in": "revPBE+D3", "starting_structure": "a measured one from the Crystallography Open Database", "before_relaxation": {"space_group": "Fd-3m", "origin_choice": 2, "cell": {"a": 7.453}, "sites": [["Lu", "8a", 0.125, 0.125, 0.125], ["Ir", "16d", 0.5, 0.5, 0.5]]}}, "measured": ["Measured at an unlisted temperature: a = 7.453 Å (Takano et al., Solid State Communications 61, 611, 1987; COD 1522985). The relaxed volume is 1.2% smaller."], "notes_on_the_results": {"notes": ["Relaxed LuIr₂: space group Fd-3m, 6 atoms in the primitive cell, 17.03 Å³ per atom, 18.18 g/cm³", "Neighbours: Lu has 12 Ir at 3.08 Å and 4 Lu at 3.21 Å. Ir has 6 Ir at 2.62 Å and 6 Lu at 3.08 Å [icosahedron].", "Formation energy: −0.750 eV per atom, from hcp Lu (space group P6_3/mmc) and fcc Ir (space group Fm-3m).", "Magnetism: no moments. No lower state came from starting with parallel spins.", "Band gap (revPBE+D3): none, so it is a metal. The density of states at the Fermi level, averaged over about 0.1 eV, is 0.57 per eV per atom."]}, "run_times": {"this_calculation": ["revPBE+D3 single point, 5 runs (6 atoms): from 2 s (7×7×7 k-mesh, light settings) to 4 s (1,024 k-points) on 4 vCPUs (AMD EPYC), summing to 16 s.", "revPBE+D3 relaxation (6 atoms, 7×7×7 k-mesh, 5 steps): 4 s on 4 vCPUs (AMD EPYC).", "revPBE+D3 single point with band energies (6 atoms, 432 k-points, bands at 83 k-points): 5 s on 4 vCPUs (AMD EPYC).", "s-dftd3, D3 dispersion energies at several volumes (6 atoms): 2 s on 4 vCPUs (AMD EPYC).", "Together these used 1.8 vCPU-minutes."]}}